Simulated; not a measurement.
{"formula": "Zr2Al", "space_group": "P6_3/mmc", "property": "surface energy and work function", "of": {"face": "(1 0 -1 0)", "termination": "half a plane of Zr, with ZrAl at 1.41 Å beneath it as cut"}, "method": {"name": "r²SCAN on a slab", "program": "dft", "known_error": "In our r²SCAN tests, work functions were 0.2 eV too low on average and up to 0.7 (37 faces of 16 crystals), and five elements' mean surface energies within 21% of measurement; compounds' are untested."}, "notes": ["The surface stress is rough: in our test on one face of a metal, it went from 0.8 to 1.9 N/m with the mesh and the thickness.", "The cut leaves half of one plane on each side, and a face that ends in a whole plane can have very different values.", "The cut breaks 27.5 Zr–Al (2.83 to 3.19 Å) and 20.6 Zr–Zr (3.19 Å) bonds per nm², for the two new faces together.", "The slab is bare and stoichiometric. A learned potential (PET-OMat) chose its cut and starting positions, from which r²SCAN relaxed it. A reconstruction may have been missed, and no other thickness was tried."], "caution": "The crystal's structure or ground state is in some doubt; see the notes after the results.", "values": {"surface_energy_J_per_m2": 1.95, "work_function_eV": 3.52, "tensile_surface_stress_averaged_over_directions_N_per_m": 0.9, "outer_atoms_move_out_from_slab_middle_A": {"Zr": -0.4}}, "structure": {"cell": {"a": 4.899, "c": 5.937}, "sites": [["Zr", "2a", 0, 0, 0], ["Zr", "2c", "1/3", "2/3", 0.25], ["Al", "2d", "1/3", "2/3", 0.75]], "relaxed_in": "r²SCAN", "starting_structure": "a calculated one from the Materials Project", "slab": {"atoms": 48, "thickness_A": 17.0, "surface_cell": {"a": 5.94, "b": 9.8, "gamma": 90.0}}}, "ground_state": {"method": "r²SCAN", "program": "dft", "energy_above_hull_meV_per_atom": 11, "magnetic_order": "none"}, "notes_on_the_results": {"notes": ["Another cut of this face gives 1.98 J/m², as the mean of its two sides.", "The remaining notes are on the crystal's structure and ground state.", "Learned potentials relaxed some other structures of this formula and put them higher, and DFT didn't calculate them, so one may still be lower."]}, "run_times": {"this_property": ["The learned potential PET-OMat, first guess at the structure, which DFT may not use (6 atoms): 9 s on 4 vCPUs (AMD EPYC).", "The learned potential PET-OMat, screening and relaxations of candidate slabs, 3 runs (at most 112 atoms): from 23 s (1 face) to 93 s (13 faces) on 16 vCPUs, summing to 2.6 min.", "r²SCAN relaxation in a fixed cell, 5 runs (cell with vacuum): from 19 s (18 atoms, 64 k-points, 4 steps) to 67 s (48 atoms, 28 k-points, 6 steps) on 16 vCPUs (AMD EPYC), summing to 3.5 min.", "r²SCAN single point, 7 runs: from 15 s (18 atoms, 144 k-points, cell with vacuum) to 62 s (48 atoms, 60 k-points, cell with vacuum) on 16 vCPUs (AMD EPYC), summing to 3.8 min.", "r²SCAN single point, 3 runs (6 atoms): from 13 s (1,584 k-points) to 42 s (1,920 k-points) on 4 vCPUs, summing to 89 s.", "Together these used 2.7 vCPU-hours.", "These runs were for 5 cuts of its faces together."]}}